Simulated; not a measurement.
{"reaction": "GaBr3(OH2) → GaBr3 + H2O", "what": "Loss of OH2 from aquatribromogallium as a neutral molecule, in the gas", "ligands": {"OH2": "aqua"}, "about": "Each species is calculated as one uncharged molecule in vacuum, in its lowest form found, whatever its form in a real solid, liquid or vapour. Molecules are chosen to fill series, and some have never been made.", "series": ["Loss of OH2 from MBr3(OH2) as a neutral molecule, in the gas", "Loss of L from GaBr3L as a neutral molecule, in the gas", "Loss of OH2 from Ga(OH2)Z3 as a neutral molecule, in the gas"], "method": {"program": "The DFT code, in Gaussian basis sets, with all electrons and scalar relativity (X2C).", "structures": "Shapes, conformers and spins were searched with the learned potential OrbMol-v2. The lowest few of each spin were then relaxed in PBE0-D3(BJ), which also gave the harmonic vibrations. That used x2c-TZVPPall on C and H, and the energies' basis on other atoms.", "energies": "Single points on those structures, each with a search for lower electronic states, in x2c-TZVPPall (quadruple zeta from K on) with added diffuse functions, and with no counterpoise correction. Open shells are unrestricted, and so is a singlet where that lowers it. Each species has the spin that is lowest in ωB97M-V, which is the main method. ωB97M(2) is a double hybrid.", "CCSD(T)": "On restricted Hartree–Fock orbitals, in x2c-TZVPPall, plus MP2's change on going to x2c-QZVPPall with added diffuse functions. Hf to Hg instead have cc-pwCVTZ-PP and cc-pwCVQZ-PP, with core potentials. The valence is correlated, with any shells just under it, and the rest is frozen. It isn't extrapolated to a complete basis.", "thermal_terms": "An ideal gas at 1 bar, of rigid rotors with PBE0-D3(BJ)'s unscaled harmonic vibrations. The entropy of modes under about 100 cm⁻¹ is damped by Grimme's formula. Only one conformer counts, so entropies and free energies of floppy molecules are rough. All the methods share these terms, and the spin–orbit shift.", "charges_and_bond_orders": "Intrinsic charges and spin populations come from the DFT code's own form of intrinsic atomic orbitals, and bond orders are Wiberg–Mayer indices in similar orbitals.", "spin_orbit_coupling": "Only degenerate radicals' first-order lowering is counted, from their PBE0 orbitals, or for a free atom from the DFT code's built-in PBE atom."}, "check_against_measurements": "On 25 measured binding enthalpies of neutral ligands (mostly CO on transition metals, and amines and ethers on group 13), ωB97M-V is off by a mean of 13 kJ/mol (12%), and misses the marks that were set beforehand. Its changes between like molecules are 52% off, and 23 of the 27 clear ones have the right sign. The other methods' mean errors are PBE0-D3(BJ) 14% (a miss), r²SCAN-D4 17% (a miss), ωB97M(2) 27% (a miss), CCSD(T) 9.9% on 18. CCSD(T)'s leaves out 2 cases with a free Cu atom or opposed spins, withheld by a rule made after this check showed that such values can be far off.", "check_of_the_search": "Of 139 random reactions that were searched again, with 2.5 times the effort and other random starts, 0 of 263 species and 2 of 32 saddles came out over 4 kJ/mol lower. The largest fall in a barrier was 41 kJ/mol (13%). The reaction enthalpies moved by a mean of 0.1 kJ/mol (0.04%). That leaves out 1 whose repeat hadn't ended.", "products_less_reactants": {"enthalpy_at_298_K_kJ_per_mol": {"ωB97M-V": 72.0, "PBE0-D3(BJ)": 69.1, "r²SCAN-D4": 73.2, "ωB97M(2)": 71.8, "CCSD(T)": 70.3}, "agreement": "The 5 values agree on its sign. They span 4 kJ/mol, or 6% of ωB97M-V's.", "its_parts_kJ_per_mol": {"ωB97M-V electronic energy": 79.2, "spin–orbit shift": 0.0, "PBE0-D3(BJ) zero-point energy": -9.7, "heating to 298 K": 2.5}, "PBE0-D3(BJ)_entropy_at_298_K_J_per_mol_K": 126, "ωB97M-V_Gibbs_energy_at_1_bar_kJ_per_mol": {"298 K": 35, "500 K": 9, "700 K": -16}, "D3(BJ)_dispersion's_part_of_PBE0's_value_kJ_per_mol": 7.6}, "the_broken_bond_in_PBE0-D3(BJ)": {"ligand": "OH2", "distances_Å": {"Ga–O": 2.095}, "bond_order": 0.32, "relaxed_force_constant_N_per_m": 75, "ligand's_intrinsic_charge_e": 0.19, "ligand's_Bader_charge_e": 0.07, "electronic_energy_to_part_the_unrelaxed_fragments_kJ_per_mol": 92, "their_relaxation_afterwards_kJ_per_mol": {"the rest": -15, "the ligand": -1}}, "ceilings_on_the_rate": {"method": "A rough ceiling, as no path was searched: the equilibrium constant, times the rate at which the two products would rejoin if every collision of hard spheres 5 Å across did so, and at most kT/h. A barrier to rejoining, a change of spin or the need to line up makes the real rate lower, perhaps by powers of ten. It's the forward rate alone, in the high-pressure limit, so a small molecule at a reactor's pressure can be far slower, and a surface far faster. The rates aren't checked against measurements, and an error of 10 kJ/mol changes one 8-fold at 300 °C. The methods share their entropies, whose error can be tenfold too, and isn't in the spread.", "200 °C": {"log10_of_the_rate_per_s": {"ωB97M-V": 8.6, "PBE0-D3(BJ)": 8.9, "r²SCAN-D4": 8.5, "ωB97M(2)": 8.7, "CCSD(T)": 8.8}, "spread_across_methods_in_powers_of_ten": 0.5, "in_ωB97M-V": {"set_by": "the products' parting", "ΔH_kJ_per_mol": 70, "log10_of_the_prefactor_of_exp(−ΔH/RT)_per_s": 16.4}}, "300 °C": {"log10_of_the_rate_per_s": {"ωB97M-V": 10.0, "PBE0-D3(BJ)": 10.2, "r²SCAN-D4": 9.9, "ωB97M(2)": 10.0, "CCSD(T)": 10.1}, "spread_across_methods_in_powers_of_ten": 0.4, "in_ωB97M-V": {"set_by": "the products' parting", "ΔH_kJ_per_mol": 69, "log10_of_the_prefactor_of_exp(−ΔH/RT)_per_s": 16.3}}, "400 °C": {"log10_of_the_rate_per_s": {"ωB97M-V": 10.9, "PBE0-D3(BJ)": 11.1, "r²SCAN-D4": 10.8, "ωB97M(2)": 10.9, "CCSD(T)": 11.0}, "spread_across_methods_in_powers_of_ten": 0.3, "in_ωB97M-V": {"set_by": "the products' parting", "ΔH_kJ_per_mol": 68, "log10_of_the_prefactor_of_exp(−ΔH/RT)_per_s": 16.1}}}, "species": [{"species": "GaBr3(OH2)", "name": "aquatribromogallium", "formula": "H2Br3GaO", "spin": "singlet", "starts_relaxed": {"by the learned potential": 40, "by DFT, until clearly higher": 4}, "in_PBE0-D3(BJ)": {"bonds_to_the_centre": [{"ligand": "Br", "count": 2, "distances_Å": {"Ga–Br": 2.293}, "bond_order": 0.93, "relaxed_force_constant_N_per_m": 181, "ligand's_intrinsic_charge_e": -0.28}, {"ligand": "Br", "count": 1, "distances_Å": {"Ga–Br": 2.268}, "bond_order": 0.99, "relaxed_force_constant_N_per_m": 208, "ligand's_intrinsic_charge_e": -0.25}, {"ligand": "OH2", "count": 1, "distances_Å": {"Ga–O": 2.095}, "bond_order": 0.32, "relaxed_force_constant_N_per_m": 75, "ligand's_intrinsic_charge_e": 0.19}], "angles_degrees": {"Br–Ga–Br": [117, 118], "Br–Ga–O": [95, 104]}, "centre's_charge_e": {"intrinsic": 0.63, "Bader": 1.51}, "dipole_moment_D": 4.06, "highest_filled_level_eV": -8.21, "orbital_gap_eV": 6.54, "zero_point_energy_kJ_per_mol": 73.5, "entropy_at_298_K_J_per_mol_K": 418, "strongest_harmonic_infrared_bands_[cm⁻¹,km/mol]": [[315, 63], [334, 59], [546, 329], [1620, 88], [3860, 137]], "atoms_Å": "Ga 0.000 0.000 0.000; Br 2.228 0.464 -0.283; Br -1.492 1.677 -0.325; Br -0.689 -2.153 -0.391; O 0.104 -0.201 2.083; H 1.022 -0.067 2.348; H -0.128 -1.112 2.303"}}, {"species": "GaBr3", "name": "gallium tribromide", "formula": "Br3Ga", "spin": "singlet", "starts_relaxed": {"by the learned potential": 16, "by DFT, until clearly higher": 3}, "in_PBE0-D3(BJ)": {"bonds_to_the_centre": [{"ligand": "Br", "count": 3, "distances_Å": {"Ga–Br": 2.251}, "bond_order": 1.05, "relaxed_force_constant_N_per_m": 221, "ligand's_intrinsic_charge_e": -0.2}], "angles_degrees": {"Br–Ga–Br": [120]}, "centre's_charge_e": {"intrinsic": 0.61, "Bader": 1.4}, "dipole_moment_D": 0.0, "highest_filled_level_eV": -8.67, "orbital_gap_eV": 6.29, "zero_point_energy_kJ_per_mol": 7.2, "entropy_at_298_K_J_per_mol_K": 355, "strongest_harmonic_infrared_bands_[cm⁻¹,km/mol]": [[111, 4], [349, 129]], "atoms_Å": "Ga 0.000 0.000 0.000; Br 0.598 -1.378 -1.676; Br -0.030 2.226 -0.329; Br -0.569 -0.849 2.005"}}, {"species": "H2O", "name": "water", "formula": "H2O", "smiles": "O", "spin": "singlet"}], "run_times": ["search over shapes, conformers and spins, with the learned potential OrbMol-v2, 3 runs (3 to 7 atoms): 13 to 35 s each on 4 vCPUs (AMD EPYC, Intel Xeon).", "PBE0-D3(BJ) relaxations and vibrations, in the DFT code, 3 runs (3 to 7 atoms): 7 to 778 s each on 4 vCPUs (AMD EPYC).", "single points in four functionals, with PBE0's charges and bond orders, in the DFT code, 3 runs (3 to 7 atoms): 13 to 121 s each on 4 vCPUs (AMD EPYC).", "CCSD(T) in a triple-zeta basis, and MP2 in a quadruple-zeta one, in the DFT code, 2 runs (4 to 7 atoms): 26 to 69 s each on 16 vCPUs (AMD EPYC).", "CCSD(T) in a triple-zeta basis, and MP2 in a quadruple-zeta one, in the DFT code (3 atoms): 3 s on 4 vCPUs (AMD EPYC).", "PBE0-D3(BJ) single points of the two unrelaxed fragments, in the DFT code (4 atoms): 16 s on 4 vCPUs (AMD EPYC)."]}